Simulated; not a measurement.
{"formula": "Ni3Pt", "space_group": "Cmmm", "property": "band gap", "method": {"name": "HSE06, without phonons or spin–orbit coupling", "program": "dft", "known_error": "In our tests HSE06 closed several narrow gaps, of up to 0.3 eV, and an optical one of 0.75 eV. A zero can also be false where the real crystal has a lower symmetry."}, "notes": ["The remaining notes are on the crystal's structure and ground state.", "r²SCAN can give a metal moments that are too large, or that the real one lacks, and can choose the wrong order."], "values": {"band_gap_eV": 0.0}, "structure": {"cell": {"a": 5.127, "b": 10.31, "c": 3.597}, "sites": [["Ni", "4e", 0.25, 0.25, 0], ["Ni", "4g", 0.2366, 0, 0], ["Ni", "4j", 0, 0.1214, 0.5], ["Pt", "4j", 0, 0.3711, 0.5]], "relaxed_in": "r²SCAN", "starting_structure": "a calculated one from the Alexandria database"}, "ground_state": {"method": "r²SCAN", "program": "dft", "energy_above_hull_meV_per_atom": 13, "band_gap_eV": 0.0, "band_gap_with_spin_orbit_eV": 0.0, "magnetic_order": "ferromagnetic"}, "notes_on_the_results": {"notes": ["Neither spin has a gap at the Fermi level in HSE06.", "The remaining notes are on the crystal's structure and ground state.", "The crystal lies 13 meV per atom above another structure of this formula, one from the Materials Project in space group Pm-3m."]}, "run_times": {"this_property": ["HSE06 single point with band energies (8 atoms, 216 k-points, bands at 12 k-points, spin-polarised): 11 min on 16 vCPUs (AMD EPYC).", "HSE06 single point, with its SCF unconverged, 2 runs (8 atoms, 216 k-points, spin-polarised): 87 s to 2.8 min each on 16 vCPUs (AMD EPYC).", "Together these used 4.1 vCPU-hours."]}}